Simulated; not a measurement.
{"formula": "LiNiAlF6", "space_group": "P4_2nm", "property": "effective masses", "method": {"name": "r²SCAN+U without spin–orbit coupling or phonons, as the bare bands' conductivity masses, averaged over each edge's carriers at 300 K", "program": "The DFT code and BoltzTraP2 26.3.1"}, "notes": ["A carrier's mass is the harmonic mean over directions.", "The distance to the next band is the least at one k-point, among the states within 0.1 eV of the edge.", "The masses are averaged over magnetic domains.", "The moments are held in their order, which a real crystal may have lost at 300 K. Another order, even of nearly the same energy, can halve or double a heavy mass.", "Values are capped at 50 mₑ. A heavier mass is only rough, and the interpolation's noise can make it far too light.", "These masses can depend strongly on the U, and with the same U two codes differed by a quarter in one of our tests. Real carriers in such a crystal may hop as small polarons, which are left out.", "The remaining notes are on the crystal's structure and ground state.", "In our tests on five chlorides and bromides, the gap in r²SCAN with a U was up to 1.5 eV too narrow. We have tested no fluoride, whose gap may be several eV too narrow.", "r²SCAN+U can choose the wrong magnetic order, or give one to a crystal that really has none."], "caution": "Some of these results are doubtful; see the notes after them.", "values": {"electron_mass_mₑ": "over 50", "electron_masses_by_direction_mₑ": {"in the ab plane": "over 50", "along c": "over 50"}, "electron_density_of_states_mass_mₑ": 49, "effective_density_of_conduction_states_at_300_K_per_cm3": 8.7e+21, "distance_to_the_next_conduction_band_of_its_spin_eV": 0.0, "hole_mass_mₑ": "over 50", "hole_masses_by_direction_mₑ": {"in the ab plane": "over 50", "along c": 40}, "hole_density_of_states_mass_mₑ": 27, "effective_density_of_valence_states_at_300_K_per_cm3": 3.5e+21, "distance_to_the_next_valence_band_of_its_spin_eV": 0.0}, "structure": {"cell": {"a": 4.542, "c": 8.787}, "sites": [["Li", "2a", 0, 0, 0], ["Ni", "2a", 0, 0, 0.3287], ["Al", "2a", 0, 0, 0.6656], ["F", "4c", 0.19, 0.19, 0.5124], ["F", "4c", 0.1898, 0.1898, 0.8177], ["F", "4c", 0.217, 0.217, 0.1649]], "relaxed_in": "r²SCAN+U (U = 2.4 eV on Ni)", "starting_structure": "a calculated one from the Alexandria database"}, "ground_state": {"method": "r²SCAN+U", "program": "dft", "energy_above_hull_meV_per_atom": 0, "magnetic_order": "antiferromagnetic"}, "notes_on_the_results": {"notes": ["Electrons: 1900 mₑ in the ab plane and 170 along c, with a harmonic mean of 420. Their density-of-states mass, with all bands and valleys, is 49.3 mₑ. Two bands of one spin meet at the edge, to within 5 meV.", "Holes: 68 mₑ in the ab plane and 39.9 along c, with a harmonic mean of 55. Their density-of-states mass, with all bands and valleys, is 26.9 mₑ. At the edge's own wavevector, the next band of its spin lies 0.03 eV lower. Among the states within 0.1 eV of the edge, that vertical distance falls to zero.", "The magnetic cell is twice as large as the crystal's primitive cell. That folds the bands, so the next band can be the same one, brought from another wavevector."], "on_the_method": {"known_error": "We have no test on magnets or on bands as narrow as its electrons' and holes', whose masses depend strongly on the functional and the U, and whose real carriers often hop as small polarons."}}, "run_times": {"this_property": ["r²SCAN+U single point with band energies, 7 runs (36 atoms, 96 k-points, spin-polarised): from 65 s (bands at 1 k-point) to 4.1 min (bands at 160 k-points) on 16 vCPUs (Intel Xeon), summing to 18 min.", "BoltzTraP2, band interpolation and Boltzmann transport (36 atoms, 28 bands, 65 irreducible k-points): 7 s on 4 vCPUs (AMD EPYC).", "Together these used 4.8 vCPU-hours."]}}